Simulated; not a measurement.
{"formula": "Cu4Au4Ga", "space_group": "I4/mmm", "property": "Mössbauer parameters", "of": {"nucleus": "197Au"}, "method": {"name": "r²SCAN", "program": "dft", "known_error": "Those of linear gold(I) were 11 to 38% too small, and those of square-planar gold(III) up to 1.9 mm/s off, most of all where the measured one is near zero."}, "notes": ["Spin–orbit coupling is left out, which can move the gradients at and beside Au. In our tests it moved some heavy elements' by next to nothing, and Bi's in Bi₂Se₃ by over half."], "structure": {"cell": {"a": 8.681, "c": 3.518}, "sites": [["Cu", "8i", 0.3509, 0, 0], ["Au", "8h", 0.3354, 0.3354, 0], ["Ga", "2a", 0, 0, 0]], "relaxed_in": "r²SCAN", "starting_structure": "a calculated one from the Alexandria database"}, "values": {"sites": {"Au": {"isomer_shift_mm_per_s": null, "quadrupole_splitting_mm_per_s": 0.75, "Vzz_1e21_V_per_m2": 7.04, "asymmetry": 0.11, "Vzz_axis": "along c"}}}, "ground_state": {"method": "r²SCAN", "program": "dft", "energy_above_hull_meV_per_atom": 59, "magnetic_order": "none"}, "notes_on_the_results": {"notes": ["The parameters are for atoms at rest. Velocities are for the γ ray of 77.3 keV. The splitting has the sign of eQVzz, for the ground level's tabulated quadrupole moment Q of +547 mb (Stone, IAEA, INDC(NDS)-0833, 2021).", "At Au the isomer shift comes out as +1.54 mm/s.", "By Löwdin's projections in the DFT code, Au's d orbitals hold 9.70 electrons, and dxy + dx²−y² − (dxz + dyz)/2 − dz² is +0.01, with z along the axis of Vzz. These counts move charge from anions to cations, so they compare only between sites with like neighbours, and to about 0.03 electron. A positive imbalance makes Vzz more positive, but uneven p orbitals, which aren't counted, often outweigh it.", "The isomer shift is against a source in Pt, from the density at the nucleus by a straight line that is fitted to the measured shifts of 12 sites. It misses those by nearly a fifth of their range, so the shift isn't given as a value."]}, "run_times": {"this_property": ["r²SCAN single point with electric field gradients (9 atoms, 3,000 k-points): 1.7 min on 4 vCPUs (Intel Xeon).", "r²SCAN single point with electric field gradients on a coarser k-mesh as a check (9 atoms, 1,440 k-points): 73 s on 4 vCPUs (Intel Xeon).", "r²SCAN single point (9 atoms, 648 k-points): 26 s on 4 vCPUs (AMD EPYC).", "Together these used 13 vCPU-minutes."]}}